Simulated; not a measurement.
{"formula": "FrPtP", "space_group": "P2_1/c", "property": "optical response and colour of a metal", "method": {"name": "r²SCAN+rVV10", "program": "dft", "known_error": "In our tests on 21 metals, its reflectance near 633 nm missed the measured one by 4 percentage points in the median, but by 19 to 28 in copper, TiN and AuAl₂, and in an earlier test by 38 in VN."}, "notes": ["The spectrum is that of independent particles, without local fields or spin–orbit coupling. The free electrons' damping isn't calculated, but taken as 0.1 eV. The transitions between bands are smeared by 0.1 eV, and their lifetimes, which would smooth peaks and dips, are left out.", "A reflectance is a flat surface's at normal incidence, and the colour is that of its mirror reflection in daylight. They and ε are means over polarisations. The film is free-standing and has that mean ε, and the sunlight is AM1.5G. The sphere is far smaller than the wavelength, and a value for a range is a mean over photon energy.", "The remaining notes are on the crystal's structure and ground state.", "Nearly all the compounds of Fr from which the hull is built are copies of like elements' compounds, so a missing competing phase is likelier than usual."], "values": {"unscreened_plasma_energy_of_free_electrons_eV": null, "polarisation_of_plasmon_and_onset": "none, as they are those of the mean ε", "lowest_plasmon_eV": null, "interband_onset_eV": null, "reflectance_percent": {"450 nm": 34, "550 nm": 37, "633 nm": 37, "650 nm": 37}, "permittivity_at_633_nm": {"ε1": 3.7, "ε2": 8.9}, "interband_ε2": {"0.5 eV": 19, "0.75 eV": 15, "1 eV": 12, "1.25 eV": 14, "1.5 eV": 12, "2 eV": 8.7, "3 eV": 6.2, "5 eV": 5.3}, "colour_CIELAB": {"L*": 67, "a*": 1, "b*": 3, "C*": 3}, "sunlight_absorbed_by_an_opaque_piece_percent": 63, "daylight_through_a_10_nm_film_percent": 50, "width_of_hyperbolic_range_eV": 0.0, "absorption_of_a_small_sphere_in_water_um2_per_um3": {"400 to 700 nm": 18, "700 to 1350 nm": 5.4}, "mean_interband_ε2_from_800_to_2500_nm": 14}, "structure": {"cell": {"a": 7.477, "b": 6.768, "c": 7.482, "beta": 114.1}, "sites": [["Fr", "4e", 0.1484, 0.132, 0.3674], ["Pt", "4e", 0.4464, 0.6245, 0.3373], ["P", "4e", 0.345, 0.6466, 0.5912]], "relaxed_in": "r²SCAN+rVV10", "starting_structure": "a guess, made by putting other elements into another crystal's structure, with its cell estimated from like compounds, by learned potentials and a fit to DFT's volumes"}, "ground_state": {"method": "r²SCAN+rVV10", "program": "dft", "energy_above_hull_meV_per_atom": 0, "magnetic_order": "none"}, "notes_on_the_results": {"notes": ["In this method it is a semimetal, whose few free carriers depend on how the Fermi level is smeared. Their plasma energy comes out about 1.2 eV (1.7 along b, 1.2 along c and 0.5 perpendicular to the bc plane), which is too rough to count as a value, and the plasmon gets none either.", "The mean ε₂ of the transitions between bands is already over 1 at 0.3 eV, the lowest energy that is looked at, so no onset is given.", "At 633 nm, by axis, ε is −0.99 + 12i along c, 4.2 + 12i along b and 7.8 + 1.8i perpendicular to the bc plane. Depending on the polarisation, the reflectance runs from 23 to 48%, a contrast of 24 points by the unrounded values.", "The absorption of a small sphere of it in water has no strong, clear peak between 0.5 and 5 eV, but rises to 46 μm² per μm³ by 5 eV. The sphere's plasmon needs ε₁ near −3.5 and a small ε₂.", "From 1.43 eV to 2.55 eV, ε₁ is negative for one polarisation and positive for another, and that is the widest of several such stretches. But to count as hyperbolic it has to be larger in size than ε₂ in both, and no such range is 0.05 eV wide. Within that stretch it comes nearest at 1.60 eV, where ε is −4.7 + 18i at 4° from c and 6.9 + 1.9i nearly perpendicular to the bc plane."]}, "run_times": {"this_property": ["r²SCAN+rVV10 single point with independent-particle optics (12 atoms, 192 k-points, 114 empty bands, k·p interpolation between the k-points): 50 min on 16 vCPUs (Intel Xeon)."]}}